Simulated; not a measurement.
{"formula": "Sr2Cu4InGe3", "space_group": "P-4m2", "property": "optical response and colour of a metal", "method": {"name": "r²SCAN", "program": "dft", "known_error": "In our tests on 21 metals, its reflectance near 633 nm missed the measured one by 4 percentage points in the median, but by 19 to 28 in copper, TiN and AuAl₂, and in an earlier test by 38 in VN."}, "notes": ["The spectrum is that of independent particles, without local fields or spin–orbit coupling. The free electrons' damping isn't calculated, but taken as 0.1 eV. The transitions between bands are smeared by 0.1 eV, and their lifetimes, which would smooth peaks and dips, are left out.", "A reflectance is a flat surface's at normal incidence, and the colour is that of its mirror reflection in daylight. They and ε are means over polarisations. The film is free-standing and has that mean ε, and the sunlight is AM1.5G. The sphere is far smaller than the wavelength, and a value for a range is a mean over photon energy. The dip is the lowest clear local minimum from 390 to 750 nm, and its place is only rough.", "r²SCAN puts the filled d bands of Cu too high, so any transitions from them begin too low, in a true metal by some tenths of an eV.", "The lowest plasmon is taken as the first energy at which ε₁ rises through zero with an ε₂ under 2, or under 5 if that zero is sharp. The strongest peak of energy loss can lie far higher. Over 8 eV ε₁ often grazes zero, so the plasmon can be many eV wide, and another zero could have counted. Its energy hasn't been tested against measurement."], "values": {"unscreened_plasma_energy_of_free_electrons_eV": 5.29, "least_unscreened_plasma_energy_over_polarisations_eV": 4.67, "polarisation_of_plasmon_and_onset": "across c", "lowest_plasmon_eV": 13.21, "interband_onset_eV": null, "reflectance_percent": {"450 nm": 31, "550 nm": 56, "633 nm": 63, "650 nm": 63}, "permittivity_at_633_nm": {"ε1": -7.9, "ε2": 13}, "dip_in_reflectance": {"wavelength_nm": 450, "reflectance_percent": 31}, "interband_ε2": {"0.5 eV": 66, "0.75 eV": 31, "1 eV": 20, "1.25 eV": 19, "1.5 eV": 16, "2 eV": 11, "3 eV": 8.6, "5 eV": 7.0}, "plasmonic_quality_−ε1/ε2_at_633_nm": 0.63, "colour_CIELAB": {"L*": 79, "a*": 0, "b*": 24, "C*": 24}, "sunlight_absorbed_by_an_opaque_piece_percent": 37, "daylight_through_a_10_nm_film_percent": 43, "width_of_hyperbolic_range_eV": 0.0, "absorption_of_a_small_sphere_in_water_um2_per_um3": {"400 to 700 nm": 27, "700 to 1350 nm": 5.8}, "mean_interband_ε2_from_800_to_2500_nm": 27}, "structure": {"cell": {"a": 4.288, "c": 10.435}, "sites": [["Sr", "2g", 0, 0.5, 0.2365], ["Cu", "1a", 0, 0, 0], ["Cu", "1b", 0.5, 0.5, 0], ["Cu", "2g", 0, 0.5, 0.6438], ["In", "1c", 0.5, 0.5, 0.5], ["Ge", "1d", 0, 0, 0.5], ["Ge", "2g", 0, 0.5, 0.8794]], "relaxed_in": "r²SCAN", "starting_structure": "a calculated one from the Alexandria database"}, "ground_state": {"method": "r²SCAN", "program": "dft", "energy_above_hull_meV_per_atom": 50, "magnetic_order": "none"}, "notes_on_the_results": {"notes": ["The free electrons' plasma energy is 5.29 eV (5.6 across c and 4.7 along c). The plasmon is given for light polarised across c, where the crystal conducts best. That polarisation's ε₁ first rises through zero at 2.70 eV, but with an ε₂ of 7.0 that is too damped to count as a plasmon. The lowest zero that is sharp, or has little loss, is the plasmon at 13.21 eV.", "Up to 8 eV, the mean ε₂ of the transitions between bands has a local peak of 11 at 3.4 eV. For light polarised across c, the ε₂ of the transitions between bands is already over 1 at 0.3 eV, the lowest energy that is looked at, so no onset is given. A clear window, in which it stays under 1 just above the plasmon, is looked for only where the plasmon lies under 5 eV.", "Between 0.5 and 5 eV, a small sphere of it in water absorbs with its most prominent peak at 2.44 eV, where its cross-section for each volume is 39 μm² per μm³ and ε is −1.6 + 4.3i for the polarisation that absorbs most. By 5 eV that cross-section has risen further, to 77. The sphere's plasmon needs ε₁ near −3.5 and a small ε₂.", "From 3.46 eV to 4.45 eV, ε₁ is negative for one polarisation and positive for another, and that is the widest of several such stretches. But to count as hyperbolic it has to be larger in size than ε₂ in both, and no such range is 0.05 eV wide. Within that stretch it comes nearest at 3.83 eV, where ε is −2.0 + 11i across c and 1.9 + 9.9i along c."]}, "run_times": {"this_property": ["r²SCAN single point with independent-particle optics (10 atoms, 294 k-points, 147-point k-mesh for the optics, 144 bands, k·p interpolation between the k-points): 69 s on 4 vCPUs (AMD EPYC)."]}}